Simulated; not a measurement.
{"formula": "CsFeInF6", "space_group": "C2", "property": "refractive index and optical absorption", "method": {"name": "r²SCAN+U by independent particles, moved to HSE06's gap, without excitons, local fields, phonons or spin–orbit coupling", "program": "dft", "known_error": "We have no test on magnets, and in our tests on 54 other crystals with direct gaps over 1.2 eV, it missed the refractive index measured below the gap by 3% on average."}, "notes": ["In a magnet one shift for all transitions is crude, and those within an ion's own shell, which colour many such crystals, are missing.", "Spin–orbit coupling, which is left out, may change the gap and this spectrum.", "The onsets share the error of HSE06's gap. In our tests on 44 magnetic insulators of 3d metals, HSE06 missed the measured gap, mostly an edge of absorption, by 0.7 eV on average, and was usually too wide.", "The remaining notes are on the crystal's structure and ground state.", "The crystal's structure is within 0.1 Å of space group P312.", "In our tests on five chlorides and bromides, the gap in r²SCAN with a U was up to 1.5 eV too narrow. We have tested no fluoride, whose gap may be several eV too narrow.", "r²SCAN+U can choose the wrong magnetic order, or give one to a crystal that really has none.", "With a U, an order of the d orbitals can distort a crystal far more than it really does."], "caution": "Some of these results are doubtful; see the notes after them.", "structure": {"cell": {"a": 5.612, "b": 9.834, "c": 6.42, "beta": 90.04}, "sites": [["Cs", "2a", 0, 0, 0], ["Fe", "2b", 0, 0.3337, 0.5], ["In", "2b", 0, 0.6665, 0.5], ["F", "4c", 0.1105, 0.4989, 0.3238], ["F", "4c", 0.1872, 0.1909, 0.327], ["F", "4c", 0.19, 0.8031, 0.3175]], "relaxed_in": "r²SCAN+U (U = 2.5 eV on Fe)", "starting_structure": "a calculated one from the Alexandria database"}, "values": {"refractive_index_at_long_wavelengths": 1.44, "electronic_permittivity": 2.08, "refractive_index_at_589_nm": 1.45, "refractive_index_at_589_nm_by_polarisation": {"nearly perpendicular to the ab plane": 1.45, "along b": 1.46, "at 4° from a": 1.46}, "birefringence_at_long_wavelengths": 0.011, "birefringence_at_589_nm": 0.012, "abbe_number": 61, "onset_of_direct_absorption_at_1_per_μm_eV": 6.04, "onset_above_band_gap_eV": 3.22, "onset_of_direct_absorption_at_10_per_μm_eV": 7.57, "direct_absorption_at_589_nm_per_μm": 0, "efficiency_of_an_ideal_solar_cell_0.5_μm_thick_by_direct_absorption_percent": 0.3}, "ground_state": {"method": "r²SCAN+U", "program": "dft", "energy_above_hull_meV_per_atom": 28, "magnetic_order": "ferromagnetic", "kind_of_order_is_decided_in_this_method": false}, "notes_on_the_results": {"notes": ["Every transition is moved up by 0.57 eV, which makes the least direct gap 2.97 eV, as in HSE06. The band gap in HSE06 is 2.82 eV, and without a phonon or the flip of a spin nothing is absorbed between the two.", "The transition across r²SCAN+U's least direct gap, at Γ, is forbidden or nearly so: its Kane energy 2|p|²/m is under 0.01 eV. No transition at that point up to 3.0 eV higher has a mean Kane energy of 1 eV.", "Direct absorption that is under 1 per μm, but can still matter in a thick piece, begins at the least direct gap of 2.97 eV.", "Some polarisation reaches 1 per μm at 4.36 eV, but from 4.47 to 5.81 eV none does, and only at 6.40 eV do they all. The first polarisation lies nearly perpendicular to the bc plane and the last at 5° from c, 90° apart. In between, the strongest absorption falls back to 0.00 per μm, at 4.65 eV.", "Up to 10 eV, the mean ε₂, smoothed by 0.1 eV, has a peak of 1.4 at 8.5 eV.", "Sunlight (AM1.5G) offers 3.0 mA/cm² above the band gap of 2.82 eV, of which a film 500 nm thick on a mirror, with no reflection at its front, absorbs 0.1 by direct transitions. With only the radiative loss of a perfect absorber with that gap, a film's efficiency would be 0.3%.", "A weaker band lies below the main absorption, and the onset at 1 per μm may be either's.", "The remaining notes are on the crystal's structure and ground state.", "The crystal's relaxation began in space group P312 with 9 atoms in the primitive cell, and didn't keep that symmetry.", "The magnetic order is undecided, since the lowest states are too close to rank with confidence.", "The gap depends on the order: in r²SCAN+U and on the same k-points, another state, with opposed spins and no net moment, has a gap that is 0.07 eV wider."]}, "run_times": {"this_property": ["HSE06 single point with band energies (9 atoms, 45 k-points, bands at 6 k-points, spin-polarised): 38 s on 16 vCPUs (Intel Xeon).", "r²SCAN+U single point with independent-particle optics (9 atoms, 240 k-points, 82 bands, k·p interpolation between the k-points, spin-polarised): 29 s on 16 vCPUs (AMD EPYC).", "r²SCAN+U single point with independent-particle optics (9 atoms, 240 k-points, 1 k-point for the optics, 20 empty bands, spin-polarised): 79 s on 16 vCPUs (Intel Xeon).", "Together these used 39 vCPU-minutes."]}}